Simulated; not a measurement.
{"formula": "La4AgSnO", "space_group": "Cmcm", "property": "Mössbauer parameters", "of": {"nucleus": "119Sn"}, "method": {"name": "r²SCAN", "program": "dft", "known_error": "In our tests its isomer shifts missed 27 measured ones by 0.12 mm/s on average, and its splittings were typically a quarter off, and too large for tin(II)."}, "notes": ["The parameters are for atoms at rest. Velocities are for the γ ray of 23.87 keV. The splitting has the sign of eQVzz, for the excited level's tabulated quadrupole moment Q of −132 mb (Stone, IAEA, INDC(NDS)-0833, 2021).", "The isomer shift is against CaSnO₃ or SnO₂, from the density at the nucleus by a straight line that is fitted to the measured shifts of 27 sites. How well it ranks similar crystals hasn't been tested.", "Spin–orbit coupling is left out, which can move the gradients at and beside Sn. In our tests it moved some heavy elements' by next to nothing, and Bi's in Bi₂Se₃ by over half."], "values": {"sites": {"Sn": {"isomer_shift_mm_per_s": 1.84, "quadrupole_splitting_mm_per_s": 0.62, "Vzz_1e21_V_per_m2": -7.28, "asymmetry": 0.43, "Vzz_axis": "along b (towards a neighbouring La)"}}}, "structure": {"cell": {"a": 6.939, "b": 16.809, "c": 6.961}, "sites": [["La", "4c", 0, 0.059, 0.25], ["La", "4c", 0, 0.4207, 0.25], ["La", "8d", 0.25, 0.25, 0], ["Ag", "4c", 0, 0.8795, 0.25], ["Sn", "4c", 0, 0.6115, 0.25], ["O", "4c", 0, 0.2612, 0.25]], "relaxed_in": "r²SCAN", "starting_structure": "a calculated one from the Alexandria database"}, "ground_state": {"method": "r²SCAN", "program": "dft", "energy_above_hull_meV_per_atom": 63, "magnetic_order": "none"}, "notes_on_the_results": {"notes": ["By Löwdin's projections, Sn's valence shell holds 1.38 s and 3.27 p electrons, of which the p orbital along the axis of Vzz holds 1.10 electrons, and the two across it 1.08 each on average. These counts move charge from anions to cations, so they compare only between sites with like neighbours, and to about 0.03 electron. In our tests an imbalance of under 0.2 electron followed the gradient poorly. In a few test crystals an s electron was worth about +3.6 mm/s of shift, and a p electron −0.4."]}, "run_times": {"this_property": ["r²SCAN single point with electric field gradients, 2 runs (14 atoms): 22 s (200 k-points) and 44 s (480 k-points) on 16 vCPUs (Intel Xeon).", "r²SCAN single point (14 atoms, 200 k-points): 10 s on 16 vCPUs (AMD EPYC).", "Together these used 20 vCPU-minutes."]}}